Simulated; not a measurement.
{"formula": "La8MgHf4O20", "space_group": "Pm", "property": "spin–orbit splittings at the band edges", "method": {"name": "r²SCAN with spin–orbit coupling", "program": "dft", "known_error": "In our tests on 11 semiconductors with no atom heavier than tellurium, r²SCAN's split-off energies were typically 5% under the measured ones (in Carrier and Wei, arXiv:cond-mat/0403409), while its gaps are usually too narrow, and its spin splittings have had only one test against measurement (Sakano et al., arXiv:1205.3005)."}, "notes": ["The bands, and so the gap, were made self-consistent with spin–orbit coupling, with no atom moved.", "Coordinates of k are in the reciprocal axes of the conventional cell.", "The remaining notes are on the crystal's structure and ground state.", "The gap in r²SCAN is typically 20 to 30% too narrow, by our tests."], "caution": "The crystal's structure or ground state is in some doubt; see the notes after the results.", "structure": {"cell": {"a": 11.243, "b": 3.935, "c": 11.992, "beta": 91.1}, "sites": [["La", "1a", 0, 0, 0], ["La", "1a", 0.0176, 0, 0.3407], ["La", "1a", 0.491, 0, 0.6284], ["La", "1a", 0.5196, 0, 0.288], ["La", "1b", 0.2413, 0.5, 0.7857], ["La", "1b", 0.258, 0.5, 0.1319], ["La", "1b", 0.7375, 0.5, 0.8166], ["La", "1b", 0.7496, 0.5, 0.4883], ["Mg", "1a", 0.7103, 0, 0.03], ["Hf", "1a", 0.4502, 0, 0.9569], ["Hf", "1a", 0.95, 0, 0.6758], ["Hf", "1b", 0.3066, 0.5, 0.4457], ["Hf", "1b", 0.7876, 0.5, 0.193], ["O", "1a", 0.116, 0, 0.7222], ["O", "1a", 0.1227, 0, 0.1624], ["O", "1a", 0.3647, 0, 0.8048], ["O", "1a", 0.3606, 0, 0.4527], ["O", "1a", 0.3798, 0, 0.112], ["O", "1a", 0.6158, 0, 0.8872], ["O", "1a", 0.6235, 0, 0.4732], ["O", "1a", 0.8564, 0, 0.1662], ["O", "1a", 0.8666, 0, 0.8272], ["O", "1a", 0.8992, 0, 0.5129], ["O", "1b", 0.1103, 0.5, 0.9628], ["O", "1b", 0.1421, 0.5, 0.3966], ["O", "1b", 0.351, 0.5, 0.6127], ["O", "1b", 0.3898, 0.5, 0.9559], ["O", "1b", 0.3898, 0.5, 0.298], ["O", "1b", 0.6186, 0.5, 0.6585], ["O", "1b", 0.6545, 0.5, 0.2971], ["O", "1b", 0.8033, 0.5, 0.0158], ["O", "1b", 0.8921, 0.5, 0.6733], ["O", "1b", 0.897, 0.5, 0.3251]], "relaxed_in": "r²SCAN", "starting_structure": "a calculated one from the Materials Project"}, "values": {"r²SCAN_gap_without_the_coupling_eV": 1.12, "r²SCAN_gap_with_the_coupling_eV": 1.11, "valence_top_at": "near k = (0.5, 0.48, 0)", "conduction_bottom_at": "near k = (0.25, 0.47, 0.25)", "valence_spin_splitting_meV": 9, "valence_spin_splitting_coefficient_α_eV_Å": 0.14, "conduction_spin_splitting_meV": 31, "conduction_spin_splitting_coefficient_α_eV_Å": 0.3}, "ground_state": {"method": "r²SCAN", "program": "dft", "energy_above_hull_meV_per_atom": 76, "magnetic_order": "none"}, "notes_on_the_results": {"notes": ["Without the coupling, neither edge is a threefold level that lies clear of the other bands, so no split-off energy is given.", "Spins at the valence edge: the band's two branches lie 9.2 meV apart. The edge lies 0.033 Å⁻¹ from the zone-boundary point k = (0.5, 0.5, 0), where time reversal makes them meet, and 1.5 meV higher than the band there. Near that point they part by 2αk, with a linear coefficient α of 0.14 eV Å along [0 1 0] and next to nothing across it. The spins keep mostly to one axis, roughly along [2 0 −3]. Their component along it makes up 100% of their squared length, with each direction of k weighted by its splitting squared. Rashba's pattern makes up 51% of the spins' squared length, with the same weights.", "Spins at the conduction edge: the band's two branches lie 31 meV apart. The edge lies 0.196 Å⁻¹ from the zone-boundary point k = (0, 0.5, 0.5), where time reversal makes them meet, and 8.3 meV lower than the band there. Near that point they part by 2αk, with a linear coefficient α of 0.30 eV Å along [0 1 0] and next to nothing across it. The edge's offset is partly in a direction with less splitting, and parts the levels only as 0.050 Å⁻¹ would at the largest α. The spins keep mostly to one axis, along [1 0 −1]. Their component along it makes up 100% of their squared length, with each direction of k weighted by its splitting squared. Rashba's pattern makes up 51% of the spins' squared length, with the same weights.", "The remaining notes are on the crystal's structure and ground state.", "Learned potentials relaxed some other structures of this formula and put them higher, and DFT didn't calculate them, so one may still be lower."]}, "run_times": {"this_property": ["r²SCAN+SOC single point with band energies (33 atoms, 20 k-points, with a search for the band edges over many further k-points): 7.4 min on 16 vCPUs (Intel Xeon)."]}}